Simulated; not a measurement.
{"formula": "Y2PtZn", "space_group": "Amm2", "property": "Bader charges", "method": {"name": "r²SCAN, with Bader's analysis of the density", "program": "our DFT code", "known_error": "In our tests on over 100 crystals, our DFT code's and VASP's mean charges of an element differed by 0.01 e in the median, and by about 0.3 e at most, in perchlorates, where our DFT code's match a calculation with all the electrons."}, "notes": ["A Bader charge is not an oxidation state: in a salt it's usually smaller, and in an alloy it also counts how the atoms share the space.", "Our own script averages the atoms' charges, and gives any maximum of the density on a bond between two like atoms of a non-metal or metalloid to those atoms.", "Electrons between the atoms, as in an electride, count as an atom's unless the density has a maximum there.", "The values leave out spin–orbit coupling."], "caution": "The crystal's structure or ground state is in some doubt; see the notes after the results.", "values": {"mean_charges_e": {"Y": 1.62, "Pt": -2.15, "Zn": -1.1}, "mean_basin_volumes_Å3": {"Y": 16.8, "Pt": 32.3, "Zn": 24.7}}, "structure": {"cell": {"a": 4.439, "b": 3.831, "c": 10.67}, "sites": [["Y", "2a", 0, 0, 0], ["Y", "2b", 0.5, 0, 0.2794], ["Pt", "2a", 0, 0, 0.7133], ["Zn", "2b", 0.5, 0, 0.5646]], "relaxed_in": "r²SCAN", "starting_structure": "a calculated one from the Alexandria database"}, "ground_state": {"method": "r²SCAN", "program": "our DFT code", "energy_above_hull_meV_per_atom": 14, "magnetic_order": "none"}, "notes_on_the_results": {"notes": ["The remaining notes are on the crystal's structure and ground state.", "The crystal lies 14 meV per atom above another structure of this formula, one from Alexandria in space group P2_1/m."]}, "run_times": {"this_property": ["Our DFT code, r²SCAN single point with Bader charges (4 atoms, 2,352 k-points): 46 s on 4 vCPUs (AMD EPYC)."]}}